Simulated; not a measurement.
{"formula": "Sr(OH)Cl", "space_group": "P6_3mc", "property": "Bader charges", "method": {"name": "r²SCAN, with Bader's analysis of the density", "program": "our DFT code", "known_error": "In our tests on over 100 crystals, our DFT code's and VASP's mean charges of an element differed by 0.01 e in the median, and by about 0.3 e at most, in perchlorates, where our DFT code's match a calculation with all the electrons."}, "notes": ["A Bader charge is not an oxidation state: in a salt it's usually smaller, and in an alloy it also counts how the atoms share the space.", "Our own script averages the atoms' charges, and gives any maximum of the density on a bond between two like atoms of a non-metal or metalloid to those atoms.", "The remaining notes are on the crystal's structure and ground state.", "The gap in r²SCAN is typically 20 to 30% too narrow, by our tests."], "structure": {"cell": {"a": 4.152, "c": 9.944}, "sites": [["Sr", "2b", "1/3", "2/3", 0], ["O", "2a", 0, 0, 0.066], ["H", "2a", 0, 0, 0.1631], ["Cl", "2b", "1/3", "2/3", 0.3124]], "relaxed_in": "r²SCAN", "starting_structure": "a calculated one from the Materials Project"}, "values": {"mean_charges_e": {"Sr": 1.64, "O": -1.37, "H": 0.56, "Cl": -0.83}, "mean_basin_volumes_Å3": {"Sr": 18.2, "O": 19.1, "H": 2.9, "Cl": 33.8}}, "ground_state": {"method": "r²SCAN", "program": "our DFT code", "energy_above_hull_meV_per_atom": 0, "magnetic_order": "none"}, "run_times": {"this_property": ["Our DFT code, r²SCAN single point with Bader charges (8 atoms, 324 k-points): 7 s on 4 vCPUs (AMD EPYC)."]}}